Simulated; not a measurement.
{"formula": "NaBiZnCl6", "space_group": "P-31c", "property": "electric field gradients and quadrupole couplings", "method": {"name": "r²SCAN+rVV10", "program": "dft", "known_error": "In our tests on 74 crystals, 83 quadrupole couplings of various elements lay typically 10% from the measured ones, and within 25% four times in five, though small ones can be far off."}, "notes": ["The gradients are for atoms at rest. Vzz is the tensor's principal value of largest size. A coupling is the size of eQVzz/h, for the isotope's tabulated quadrupole moment Q (Stone, IAEA, INDC(NDS)-0833, 2021, and for Bi arXiv:2503.19488). The gradients are calculated with harder PAW data than usual, which can change the gradients at elements other than Bi by about a tenth.", "Spin–orbit coupling is left out, which can move the gradients at and beside Bi. In our tests it moved some heavy elements' by next to nothing, and Bi's in Bi₂Se₃ by over half.", "The remaining notes are on the crystal's structure and ground state.", "Without spin–orbit coupling, the gap in r²SCAN+rVV10 of a compound of Pb, Bi or Po can be far wider than the real one, as it is in PbTe and Bi₂Te₃.", "With spin–orbit coupling a gap in r²SCAN+rVV10 is usually too narrow, so it needn't be nearer the real one than the gap without."], "values": {"sites": {"Na": {"Vzz_1e21_V_per_m2": -0.013, "asymmetry": 0.0, "isotope": "23Na", "quadrupole_coupling_size_MHz": 0.034, "highest_NQR_line_MHz": 0.017}, "Bi": {"Vzz_1e21_V_per_m2": 4.95, "asymmetry": 0.0, "Vzz_axis": "along c", "isotope": "209Bi", "quadrupole_coupling_size_MHz": 50.5, "highest_NQR_line_MHz": 8.42}, "Zn": {"Vzz_1e21_V_per_m2": -0.15, "asymmetry": 0.0, "isotope": "67Zn", "quadrupole_coupling_size_MHz": 0.442, "highest_NQR_line_MHz": 0.132}, "Cl": {"Vzz_1e21_V_per_m2": -9.82, "asymmetry": 0.37, "isotope": "35Cl", "quadrupole_coupling_size_MHz": 19.4, "highest_NQR_line_MHz": 9.92}}}, "structure": {"cell": {"a": 6.62, "c": 11.958}, "sites": [["Na", "2b", 0, 0, 0], ["Bi", "2c", "1/3", "2/3", 0.25], ["Zn", "2d", "2/3", "1/3", 0.25], ["Cl", "12i", 0.0296, 0.3665, 0.6293]], "relaxed_in": "r²SCAN+rVV10", "starting_structure": "a calculated one from the Alexandria database"}, "ground_state": {"method": "r²SCAN+rVV10", "program": "dft", "energy_above_hull_meV_per_atom": 18, "magnetic_order": "none"}, "notes_on_the_results": {"notes": ["By Löwdin's projections, Bi's p orbital along the axis of Vzz holds 0.59 electrons, and the two across it 0.61 each on average. These counts move charge from anions to cations, so they compare only between sites with like neighbours, and to about 0.03 electron. In our tests an imbalance of under 0.2 electron followed the gradient poorly."]}, "run_times": {"this_property": ["r²SCAN+rVV10 single point with electric field gradients (18 atoms, 144 k-points, 800 eV cutoff): 16 s on 16 vCPUs (AMD EPYC).", "r²SCAN+rVV10 single point (18 atoms, 144 k-points): 8 s on 16 vCPUs (AMD EPYC).", "Together these used 6.4 vCPU-minutes."]}}